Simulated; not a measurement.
{"formula": "Sc3CoAl3Sn2", "space_group": "P-62m", "property": "Bader charges", "method": {"name": "r²SCAN, with Bader's analysis of the density", "program": "our DFT code", "known_error": "In our tests on over 100 crystals, our DFT code's and VASP's mean charges of an element differed by 0.01 e in the median, and by about 0.3 e at most, in perchlorates, where our DFT code's match a calculation with all the electrons."}, "notes": ["A Bader charge is not an oxidation state: in a salt it's usually smaller, and in an alloy it also counts how the atoms share the space.", "Our own script averages the atoms' charges, and gives any maximum of the density on a bond between two like atoms of a non-metal or metalloid to those atoms.", "Electrons between the atoms, as in an electride, count as an atom's unless the density has a maximum there.", "The values leave out spin–orbit coupling.", "The remaining notes are on the crystal's structure and ground state.", "r²SCAN puts the magnetic metals Cr, Fe and Co too low in energy beside many of their compounds, so one that has been made can seem unstable, most of all where that element is among its competing phases."], "structure": {"cell": {"a": 6.963, "c": 4.064}, "sites": [["Sc", "3f", 0.3777, 0, 0], ["Co", "1a", 0, 0, 0], ["Al", "3g", 0.7793, 0, 0.5], ["Sn", "2d", "1/3", "2/3", 0.5]], "relaxed_in": "r²SCAN", "starting_structure": "a calculated one from the Alexandria database"}, "values": {"mean_charges_e": {"Sc": 1.48, "Co": -3.16, "Al": 1.01, "Sn": -2.15}, "mean_basin_volumes_Å3": {"Sc": 12.1, "Co": 27.3, "Al": 12.3, "Sn": 35.1}}, "ground_state": {"method": "r²SCAN", "program": "our DFT code", "energy_above_hull_meV_per_atom": 39, "magnetic_order": "none"}, "run_times": {"this_property": ["Our DFT code, r²SCAN single point with Bader charges (9 atoms, 588 k-points): 26 s on 4 vCPUs (AMD EPYC)."]}}